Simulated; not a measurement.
{"formula": "Ti2Mn2RhIrGa2", "space_group": "P-4m2", "property": "orbital make-up of the electronic states", "method": {"name": "r²SCAN, with Löwdin's projections of the states", "program": "our DFT code", "known_error": "In our tests on 61 crystals, our DFT code and VASP agreed within 0.05 eV on a centre and 1 point on a share nine times in ten, but another choice of orbitals often changes a share by 10 to 60% of itself, and typically moves a centre by 0.1 eV, or by 0.3 for an early metal's d and 0.7 for a metal's p."}, "notes": ["Our DFT code projects the states on free atoms' orbitals, made orthogonal by Löwdin's method, and our own script averages over energy, so counts and shares are approximate.", "A shell's centre is the mean energy of the middle 80% of its filled states, over all its element's atoms, and its marks are the means around their 10% and 90% points. Its count includes its share of the bonds, so a formally empty shell has one too.", "Energies are from the valence-band top, and states are counted down to −12 eV, or −17 for Ti 3d, Ga 4s and Ga 4p. A shell may have gaps between its marks, so its centre is a mean and needn't be a level. Weight in a distant band can pull a mark far out, and the centre too.", "The shares of the highest filled and the lowest empty state are means over any states that are degenerate with them. Those within 0.3 eV can differ, since a flatter band nearby can outweigh that state.", "The rest of the states lies in shells that aren't named, such as most elements' outer s, or in no orbital, as between the atoms. Most metals' empty p shells aren't projected on, so their neighbours' counts and shares take in part of that weight.", "These states are calculated without spin–orbit coupling, which would split Ir 5d.", "The remaining notes are on the crystal's structure and ground state.", "r²SCAN can choose the wrong magnetic order, or give one to a crystal that really has none."], "caution": "The crystal's structure or ground state is in some doubt; see the notes after the results.", "values": {"filled_shells": {"Ti 3d": {"electrons_per_atom": 2.9, "centre_eV": -2.31, "lower_mark_eV": -5.1, "upper_mark_eV": -0.4}, "Mn 3d": {"electrons_per_atom": 5.6, "centre_eV": -3.03, "lower_mark_eV": -4.6, "upper_mark_eV": -0.9}, "Rh 4d": {"electrons_per_atom": 8.3, "centre_eV": -3.21, "lower_mark_eV": -4.8, "upper_mark_eV": -1.7}, "Ir 5d": {"electrons_per_atom": 8.0, "centre_eV": -3.46, "lower_mark_eV": -5.1, "upper_mark_eV": -1.8}, "Ga 4s": {"electrons_per_atom": 1.2, "centre_eV": -7.7, "lower_mark_eV": -9.2, "upper_mark_eV": -3.0}, "Ga 4p": {"electrons_per_atom": 2.8, "centre_eV": -3.62, "lower_mark_eV": -5.9, "upper_mark_eV": -0.9}}, "shares_within_0.3_eV_of_the_valence_band_top_percent": {"Ti 3d": 35, "Mn 3d": 31, "Ga 4p": 13, "Ir 5d": 8, "Rh 4d": 7, "Ga 4s": 1, "the rest": 5}, "shares_within_0.3_eV_of_the_conduction_band_bottom_percent": {"Mn 3d": 41, "Ti 3d": 37, "Rh 4d": 6, "Ir 5d": 5, "Ga 4p": 4, "Ga 4s": 1, "the rest": 7}, "shares_of_the_highest_filled_state_percent": {"Ti 3d": 36, "Mn 3d": 33, "Ga 4p": 11, "Ir 5d": 7, "Rh 4d": 7, "the rest": 6}, "shares_of_the_lowest_empty_state_percent": {"Ti 3d": 45, "Mn 3d": 36, "Ir 5d": 3, "Ga 4p": 3, "Rh 4d": 3, "Ga 4s": 1, "the rest": 9}}, "structure": {"cell": {"a": 4.432, "c": 5.847}, "sites": [["Ti", "2g", 0, 0.5, 0.2503], ["Mn", "1a", 0, 0, 0], ["Mn", "1c", 0.5, 0.5, 0.5], ["Rh", "1b", 0.5, 0.5, 0], ["Ir", "1d", 0, 0, 0.5], ["Ga", "2g", 0, 0.5, 0.7524]], "relaxed_in": "r²SCAN", "starting_structure": "a calculated one from the Open Quantum Materials Database"}, "ground_state": {"method": "r²SCAN", "program": "our DFT code", "energy_above_hull_meV_per_atom": 44, "magnetic_order": "antiferromagnetic"}, "notes_on_the_results": {"notes": ["The remaining notes are on the crystal's structure and ground state.", "Calculated moments can open a gap as narrow as this crystal's in one that is really a metal, as r²SCAN's do in TaSe₂, though a real gap may also be wider."]}, "run_times": {"this_property": ["Our DFT code, r²SCAN single point with density of states (16 atoms, 6×6×6 k-mesh, 10×10×10 k-mesh for the density of states, spin-polarised): 82 s on 16 vCPUs (AMD EPYC)."]}}